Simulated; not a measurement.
{"formula": "MgIn4Sn", "space_group": "P-6m2", "property": "Mössbauer parameters", "of": {"nucleus": "119Sn"}, "method": {"name": "r²SCAN", "program": "dft", "known_error": "In our tests its isomer shifts missed 27 measured ones by 0.12 mm/s on average, and its splittings were typically a quarter off, and too large for tin(II)."}, "notes": ["The parameters are for atoms at rest. Velocities are for the γ ray of 23.87 keV.", "The isomer shift is against CaSnO₃ or SnO₂, from the density at the nucleus by a straight line that is fitted to the measured shifts of 27 sites. How well it ranks similar crystals hasn't been tested.", "Spin–orbit coupling is left out, which can move the gradients at and beside In and Sn. In our tests it moved some heavy elements' by next to nothing, and Bi's in Bi₂Se₃ by over half.", "The remaining notes are on the crystal's structure and ground state.", "r²SCAN puts grey tin, the reference for Sn, about 0.1 eV per atom too far below white tin, the metal (against the real difference in Mehl et al., arXiv:2010.07168). So a metal's formation energy can be about 0.1 eV too high for each Sn atom, as our fit to measured intermetallics also finds, with a wide scatter. That changes its energy above the hull only where elemental Sn is a competing phase."], "caution": "Some of these results are doubtful; see the notes after them.", "structure": {"cell": {"a": 3.349, "c": 15.763}, "sites": [["Mg", "1a", 0, 0, 0], ["In", "2g", 0, 0, 0.3257], ["In", "2h", "1/3", "2/3", 0.1562], ["Sn", "1d", "1/3", "2/3", 0.5]], "relaxed_in": "r²SCAN", "starting_structure": "a calculated one, made by putting other elements into a structure from the Materials Project or the Crystallography Open Database and relaxing it with the learned potential PET-OMat"}, "values": {"sites": {"Sn": {"isomer_shift_mm_per_s": 2.9, "quadrupole_splitting_mm_per_s": null}}}, "ground_state": {"method": "r²SCAN", "program": "dft", "energy_above_hull_meV_per_atom": 95, "magnetic_order": "none"}, "notes_on_the_results": {"notes": ["At Sn the quadrupole splitting comes out as 0.07 mm/s in size. That isn't given as a value, since a coarser mesh of k-points changes it by 0.10 mm/s.", "The remaining notes are on the crystal's structure and ground state.", "Another structure of this formula, one from Alexandria in space group C2/c, lies 37 meV per atom below the crystal."]}, "run_times": {"this_property": ["r²SCAN single point with electric field gradients (6 atoms, 3,456 k-points): 9 s on 16 vCPUs (AMD EPYC).", "r²SCAN single point with electric field gradients (6 atoms, 1,444 k-points): 21 s on 4 vCPUs (AMD EPYC).", "Together these used 3.8 vCPU-minutes."]}}